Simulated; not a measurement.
{"formula": "FeRh3Ir4", "space_group": "C2/m", "property": "altermagnetism and spin splitting", "method": {"name": "r²SCAN", "program": "dft", "known_error": "Its classing of a given order agreed with a second analysis for all 137 antiferromagnets in our tests, so it is as sure as the calculated order and structure."}, "notes": ["In the calculated order, spins are parallel out to 2.70 Å, and opposed in all of the Fe–Fe pairs at 4.67 Å and in 2/3 at 5.40 Å. The real crystal's pattern can be another.", "The values leave out spin–orbit coupling.", "The remaining notes are on the crystal's structure and ground state.", "r²SCAN puts the magnetic metals Cr, Fe and Co too low in energy beside many of their compounds, so one that has been made can seem unstable, most of all where that element is among its competing phases.", "r²SCAN can give a metal moments that are too large, or that the real one lacks, and can choose the wrong order."], "structure": {"cell": {"a": 18.11, "b": 2.704, "c": 4.673, "beta": 104.55}, "sites": [["Fe", "2a", 0, 0, 0], ["Rh", "2d", 0, 0.5, 0.5], ["Rh", "4i", 0.2489, 0, 0.2496], ["Ir", "4i", 0.1246, 0, 0.4617], ["Ir", "4i", 0.3772, 0, 0.04]], "relaxed_in": "r²SCAN", "starting_structure": "a calculated one from the Alexandria database"}, "values": {"is_altermagnet": false, "largest_spin_moment_within_a_sphere_μB": 3.29}, "ground_state": {"method": "r²SCAN", "program": "dft", "energy_above_hull_meV_per_atom": 26, "magnetic_order": "antiferromagnetic"}, "notes_on_the_results": {"notes": ["It isn't an altermagnet, since a translation takes one spin's atoms to the other's, which makes the two spins' bands the same at every k-point. None of the orders that were searched is one."]}}